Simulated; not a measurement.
{"formula": "C2H3BF4LiN", "space_group": "P2_1/c", "property": "spin–orbit splittings at the band edges", "method": {"name": "r²SCAN with spin–orbit coupling", "program": "dft", "known_error": "In our tests on 11 semiconductors with no atom heavier than tellurium, r²SCAN's split-off energies were typically 5% under the measured ones (in Carrier and Wei, arXiv:cond-mat/0403409), while its gaps are usually too narrow, and its spin splittings have had only one test against measurement (Sakano et al., arXiv:1205.3005)."}, "notes": ["The bands, and so the gap, were made self-consistent with spin–orbit coupling, with no atom moved.", "The crystal has an inversion, which with time reversal keeps every level twofold, so no band's spins are split.", "Coordinates of k are in the reciprocal axes of the conventional cell.", "The remaining notes are on the crystal's structure and ground state.", "The gap in r²SCAN+rVV10 is typically 20 to 30% too narrow, by our tests."], "values": {"r²SCAN_gap_without_the_coupling_eV": 7.71, "r²SCAN_gap_with_the_coupling_eV": 7.71, "valence_top_at": "near k = (0.25, 0, 0.17)", "conduction_bottom_at": "zone-boundary point k = (0.5, 0, 0)", "valence_spin_splitting_meV": 0, "valence_spin_splitting_coefficient_α_eV_Å": 0, "conduction_spin_splitting_meV": 0, "conduction_spin_splitting_coefficient_α_eV_Å": 0}, "structure": {"cell": {"a": 7.588, "b": 8.522, "c": 8.064, "beta": 97.06}, "sites": [["Li", "4e", 0.0885, 0.1116, 0.2662], ["B", "4e", 0.2011, 0.0812, 0.6426], ["C", "4e", 0.2857, 0.6139, 0.5453], ["C", "4e", 0.3851, 0.7255, 0.4606], ["N", "4e", 0.2071, 0.5246, 0.6143], ["H", "4e", 0.2946, 0.7011, 0.8788], ["H", "4e", 0.4738, 0.6631, 0.3867], ["H", "4e", 0.4648, 0.7012, 0.0518], ["F", "4e", 0.067, 0.1885, 0.6739], ["F", "4e", 0.1385, 0.5712, 0.1724], ["F", "4e", 0.2283, 0.0928, 0.4735], ["F", "4e", 0.3562, 0.1111, 0.7444]], "relaxed_in": "r²SCAN+rVV10", "starting_structure": "a measured one from the Crystallography Open Database"}, "ground_state": {"method": "r²SCAN+rVV10", "program": "dft", "energy_above_hull_meV_per_atom": 178, "magnetic_order": "none"}, "notes_on_the_results": {"notes": ["Without the coupling, neither edge is a threefold level that lies clear of the other bands, so no split-off energy is given.", "The remaining notes are on the crystal's structure and ground state.", "Its volume ends 9% smaller than in the measured structure from which it began. The calculation leaves out thermal and zero-point expansion."]}, "run_times": {"this_property": ["r²SCAN single point, 2 runs (48 atoms): 9 s (3×3×3 k-mesh) and 18 s (90 k-points) on 16 vCPUs (AMD EPYC).", "r²SCAN single point with band energies, 3 runs (48 atoms, 3×3×3 k-mesh): from 9 s (bands at 17 k-points) to 18 s (bands at 66 k-points) on 16 vCPUs (AMD EPYC), summing to 40 s.", "r²SCAN+SOC single point with band energies (48 atoms, 3×3×3 k-mesh, with a search for the band edges over many further k-points): 27 s on 16 vCPUs (AMD EPYC).", "Together these used 25 vCPU-minutes."]}}